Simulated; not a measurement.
{"formula": "Mg3InBi", "space_group": "P-1", "property": "orbital make-up of the electronic states", "method": {"name": "r²SCAN+rVV10, with Löwdin's projections of the states", "program": "our DFT code", "known_error": "In our tests on 61 crystals, our DFT code and VASP agreed within 0.05 eV on a centre and 1 point on a share nine times in ten, but another choice of orbitals often changes a share by 10 to 60% of itself, and typically moves a centre by 0.1 eV, or by 0.3 for an early metal's d and 0.7 for a metal's p."}, "notes": ["Our DFT code projects the states on free atoms' orbitals, made orthogonal by Löwdin's method, and our own script averages over energy, so counts and shares are approximate.", "A shell's centre is the mean energy of the middle 80% of its filled states, over all its element's atoms, and its marks are the means around their 10% and 90% points. Its count includes its share of the bonds, so a formally empty shell has one too.", "Energies are from the Fermi level, and states are counted down to −17 eV. A shell may have gaps between its marks, so its centre is a mean and needn't be a level. Weight in a distant band can pull a mark far out, and the centre too.", "Densities of states are of both spins, and are converged to about 5%, except beside narrow peaks and in dips. Those at the Fermi level are averaged over about 0.1 eV, so beside a steep edge they take in its tail.", "These states are calculated without spin–orbit coupling, which would split Bi 6p and In 5p."], "caution": "Some of these results are doubtful; see the notes after them.", "values": {"filled_shells": {"In 5s": {"electrons_per_atom": 1.6, "centre_eV": -5.42, "lower_mark_eV": -7.5, "upper_mark_eV": -1.6}, "In 5p": {"electrons_per_atom": 3.0, "centre_eV": -2.69, "lower_mark_eV": -6.4, "upper_mark_eV": -0.5}, "Bi 6s": {"electrons_per_atom": 1.9, "centre_eV": -11.22, "lower_mark_eV": -12.0, "upper_mark_eV": -5.8}, "Bi 6p": {"electrons_per_atom": 4.2, "centre_eV": -3.07, "lower_mark_eV": -5.6, "upper_mark_eV": -0.8}}, "states_at_the_fermi_level_per_eV_per_atom": 0.37, "mean_states_per_eV_per_atom_in_ranges_from_the_fermi_level": {"−1.5 to 0 eV": 0.39, "−0.3 to 0 eV": 0.41, "0 to 0.3 eV": 0.35, "0 to 1.5 eV": 0.39}, "shares_at_the_fermi_level_percent": {"In 5p": 31, "Bi 6p": 22, "In 5s": 5, "Bi 6s": 2, "the rest": 40}, "states_at_the_fermi_level_per_eV_per_atom_of_its_element": {"In 5s": 0.09, "In 5p": 0.58, "Bi 6s": 0.031, "Bi 6p": 0.41}}, "structure": {"cell": {"a": 5.499, "b": 6.376, "c": 7.499, "alpha": 103.36, "beta": 99.51, "gamma": 104.59}, "sites": [["Mg", "2i", 0.0301, 0.2553, 0.0124], ["Mg", "2i", 0.231, 0.6443, 0.4091], ["Mg", "2i", 0.4207, 0.07, 0.7986], ["In", "2i", 0.1626, 0.0957, 0.3711], ["Bi", "2i", 0.3575, 0.561, 0.7857]], "relaxed_in": "r²SCAN+rVV10", "starting_structure": "a calculated one from the Alexandria database"}, "ground_state": {"method": "r²SCAN+rVV10", "program": "our DFT code", "energy_above_hull_meV_per_atom": 118, "magnetic_order": "none"}, "notes_on_the_results": {"notes": ["Within 1.5 eV of the Fermi level the density of states, per eV and atom and averaged over about 0.1 eV, is highest (0.48) at +1.05 eV. Within 1.5 eV of the Fermi level it is lowest (0.31) at +0.40 eV.", "The rest of the states lies in shells that aren't named, such as most elements' outer s, or in no orbital, as between the atoms. At the Fermi level it is so large that the named shells are a poor description. Most metals' empty p shells aren't projected on, so their neighbours' counts and shares take in part of that weight."]}, "run_times": {"this_property": ["Our DFT code, r²SCAN+rVV10 single point with density of states (10 atoms, 210 k-points, 1,430-point k-mesh for the density of states): 90 s on 16 vCPUs (Intel Xeon)."]}}